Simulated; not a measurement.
{"series": "A film of a wurtzite-type crystal (0001), 8 cation planes thick, at the polar bulk's lattice, between Ta-ended TaC(111) electrodes", "what_changes": "the film", "about": "These values are gathered from the members' own records, and the series may have further members that aren't given here. A pair of members is compared in the methods that have both. The methods disagree on it if two put it in opposite orders, each by more than any stated margin, and it's otherwise too close to tell if one is within that margin. Signs are counted likewise. A percentage is null where the mean size is within the margin. Agreement between methods doesn't show that they're right.", "quantities": [{"quantity": "the electron barrier with the polarisation pointing away from the electrode, where HSE06 was also run in the whole stack, in eV", "methods_and_checks": ["Each is a shorted, periodic stack at 0 K, relaxed in r²SCAN+rVV10 in VASP from one domain, with interfaces that the learned potential PET-MAD proposed. The other methods are single points on that structure. The electrodes are strained onto the film, by amounts and in cells that can differ between members. An alloy is one ordered arrangement. A stack with an electrode of pure Fe, Co or Ni has collinear spin, and any other has no spin, even if it's magnetic. A barrier is the distance from the Fermi level to the film's band edge, extrapolated to its outermost cations along the straight line of the electrostatic potential at its middle's atoms, whose slope is the field. In a polar (001) fluorite that line is fitted with a tail from each face, which falls to 31% a plane, so its field is the one that the middle would have without the faces' distortions. The values with HSE06's edges are r²SCAN+rVV10's, moved by HSE06's shift of the edge in the film's bulk, so for one bulk their changes are r²SCAN+rVV10's own. These ideal interfaces miss our marks against measured ones, which are rough, oxidised and full of defects. Our 52 barriers with HSE06's edges are a mean of 0.6 eV (28%) off, counting three that we couldn't calculate as wholly wrong, and their changes between electrodes 0.47 eV (94%), with 71% of signs right. In GaN the Fermi level always came out too near the valence band, by up to 1.2 eV. In our own tests, HSE06 in the whole stack differed from its edges alone by a mean of 0.15 eV, and by up to 0.7 (25%). An electrode twice as thick moved two stacks' barriers by up to 0.07 eV (3%), and Quantum ESPRESSO matched VASP's PBEsol barriers to a mean of 0.01 eV (under 1%). Faces of nearly the same energy can have very different barriers, and the search can miss a lower one. Between HfO₂, Hf₀.₅Zr₀.₅O₂ and ZrO₂ on one electrode, beyond the usual shift between those films, 30% of the barriers differed by over 0.25 eV (14% of their mean), and the worst by 2.5 eV, which can reverse the change on switching. So such a difference may come from the face that was found, and not from the film or electrode."], "members": [{"member": "AlN", "note": "Its cell has 8 Å², with an electrode strained by up to 2%. It has doubts on the k-mesh.", "HSE06's edges on r²SCAN+rVV10's line-up": 2.77, "HSE06 in the whole stack": 3.05}, {"member": "Al₀.₆₇Sc₀.₃₃N", "note": "Its cell has 28 Å², with an electrode strained by up to 4%. ", "HSE06's edges on r²SCAN+rVV10's line-up": 1.22, "HSE06 in the whole stack": 1.28}], "agreement": {"margin": 0.05, "HSE06 in the whole stack against HSE06's edges on r²SCAN+rVV10's line-up": {"on_each_member's_sign": {"agree": 2, "disagree": 0}, "on_each_pair's_order": {"disagree": 0}, "mean_difference": 0.17, "mean_absolute_difference_as_percent_of_the_mean_size": 8.5, "mean_absolute_difference_in_changes_between_members_as_percent_of_their_mean_size": 14.2}}}, {"quantity": "the electron barrier with the polarisation pointing towards the electrode, where HSE06 was also run in the whole stack, in eV", "methods_and_checks": ["Each is a shorted, periodic stack at 0 K, relaxed in r²SCAN+rVV10 in VASP from one domain, with interfaces that the learned potential PET-MAD proposed. The other methods are single points on that structure. The electrodes are strained onto the film, by amounts and in cells that can differ between members. An alloy is one ordered arrangement. A stack with an electrode of pure Fe, Co or Ni has collinear spin, and any other has no spin, even if it's magnetic. A barrier is the distance from the Fermi level to the film's band edge, extrapolated to its outermost cations along the straight line of the electrostatic potential at its middle's atoms, whose slope is the field. In a polar (001) fluorite that line is fitted with a tail from each face, which falls to 31% a plane, so its field is the one that the middle would have without the faces' distortions. The values with HSE06's edges are r²SCAN+rVV10's, moved by HSE06's shift of the edge in the film's bulk, so for one bulk their changes are r²SCAN+rVV10's own. These ideal interfaces miss our marks against measured ones, which are rough, oxidised and full of defects. Our 52 barriers with HSE06's edges are a mean of 0.6 eV (28%) off, counting three that we couldn't calculate as wholly wrong, and their changes between electrodes 0.47 eV (94%), with 71% of signs right. In GaN the Fermi level always came out too near the valence band, by up to 1.2 eV. In our own tests, HSE06 in the whole stack differed from its edges alone by a mean of 0.15 eV, and by up to 0.7 (25%). An electrode twice as thick moved two stacks' barriers by up to 0.07 eV (3%), and Quantum ESPRESSO matched VASP's PBEsol barriers to a mean of 0.01 eV (under 1%). Faces of nearly the same energy can have very different barriers, and the search can miss a lower one. Between HfO₂, Hf₀.₅Zr₀.₅O₂ and ZrO₂ on one electrode, beyond the usual shift between those films, 30% of the barriers differed by over 0.25 eV (14% of their mean), and the worst by 2.5 eV, which can reverse the change on switching. So such a difference may come from the face that was found, and not from the film or electrode."], "members": [{"member": "AlN", "note": "Its cell has 8 Å², with an electrode strained by up to 2%. It has doubts on the k-mesh.", "HSE06's edges on r²SCAN+rVV10's line-up": 1.9, "HSE06 in the whole stack": 1.88}, {"member": "Al₀.₆₇Sc₀.₃₃N", "note": "Its cell has 28 Å², with an electrode strained by up to 4%. ", "HSE06's edges on r²SCAN+rVV10's line-up": -0.02, "HSE06 in the whole stack": -0.14}], "agreement": {"margin": 0.05, "HSE06 in the whole stack against HSE06's edges on r²SCAN+rVV10's line-up": {"on_each_member's_sign": {"disagree": 0}, "on_each_pair's_order": {"disagree": 0}, "mean_difference": -0.07, "mean_absolute_difference_as_percent_of_the_mean_size": 7.3, "mean_absolute_difference_in_changes_between_members_as_percent_of_their_mean_size": 5.2}}}, {"quantity": "the electron barrier at the top electrode, with the polarisation pointing towards it, with HSE06's band edges, in eV", "methods_and_checks": ["Each is a shorted, periodic stack at 0 K, relaxed in r²SCAN+rVV10 in VASP from one domain, with interfaces that the learned potential PET-MAD proposed. The other methods are single points on that structure. The electrodes are strained onto the film, by amounts and in cells that can differ between members. An alloy is one ordered arrangement. A stack with an electrode of pure Fe, Co or Ni has collinear spin, and any other has no spin, even if it's magnetic. A barrier is the distance from the Fermi level to the film's band edge, extrapolated to its outermost cations along the straight line of the electrostatic potential at its middle's atoms, whose slope is the field. In a polar (001) fluorite that line is fitted with a tail from each face, which falls to 31% a plane, so its field is the one that the middle would have without the faces' distortions. The values with HSE06's edges are r²SCAN+rVV10's, moved by HSE06's shift of the edge in the film's bulk, so for one bulk their changes are r²SCAN+rVV10's own. These ideal interfaces miss our marks against measured ones, which are rough, oxidised and full of defects. Our 52 barriers with HSE06's edges are a mean of 0.6 eV (28%) off, counting three that we couldn't calculate as wholly wrong, and their changes between electrodes 0.47 eV (94%), with 71% of signs right. In GaN the Fermi level always came out too near the valence band, by up to 1.2 eV. In our own tests, HSE06 in the whole stack differed from its edges alone by a mean of 0.15 eV, and by up to 0.7 (25%). An electrode twice as thick moved two stacks' barriers by up to 0.07 eV (3%), and Quantum ESPRESSO matched VASP's PBEsol barriers to a mean of 0.01 eV (under 1%). Faces of nearly the same energy can have very different barriers, and the search can miss a lower one. Between HfO₂, Hf₀.₅Zr₀.₅O₂ and ZrO₂ on one electrode, beyond the usual shift between those films, 30% of the barriers differed by over 0.25 eV (14% of their mean), and the worst by 2.5 eV, which can reverse the change on switching. So such a difference may come from the face that was found, and not from the film or electrode."], "members": [{"member": "AlN", "note": "Its cell has 8 Å², with an electrode strained by up to 2%.", "HSE06's edges on r²SCAN+rVV10's line-up": 1.9}, {"member": "Al₀.₆₇Sc₀.₃₃N", "note": "Its cell has 28 Å², with an electrode strained by up to 4%. ", "HSE06's edges on r²SCAN+rVV10's line-up": -0.02}, {"member": "Al₀.₇₅Sc₀.₂₅N", "note": "Its cell has 36 Å², with an electrode strained by up to 3%.", "HSE06's edges on r²SCAN+rVV10's line-up": 1.07}, {"member": "Al₀.₇₅Y₀.₂₅N", "note": "Its cell has 37 Å², with an electrode strained by up to 6%. It has doubts on spin.", "HSE06's edges on r²SCAN+rVV10's line-up": 1.27}, {"member": "GaN", "note": "Its cell has 9 Å², with an electrode strained by up to 1%. The film is reconstructed at the face that the polarisation points towards, which can move a barrier by several tenths of an eV. It has doubts on carriers that may spill into the film in r²SCAN+rVV10. ", "HSE06's edges on r²SCAN+rVV10's line-up": 0.56}, {"member": "Ga₀.₆₇Sc₀.₃₃N", "note": "Its cell has 28 Å², with an electrode strained by up to 5%. It has doubts on a band edge that may pin a lower method.", "HSE06's edges on r²SCAN+rVV10's line-up": 0.7}, {"member": "ZnO", "note": "Its cell has 9 Å², with an electrode strained by up to 2%. The film is reconstructed at the face that the polarisation points towards, which can move a barrier by several tenths of an eV. It has doubts on the k-mesh. ", "HSE06's edges on r²SCAN+rVV10's line-up": 0.46}, {"member": "Zn₀.₆₇Mg₀.₃₃O", "note": "Its cell has 27 Å², with an electrode strained by up to 3%. It has doubts on carriers that may spill into the film in r²SCAN+rVV10. ", "HSE06's edges on r²SCAN+rVV10's line-up": 0.12}]}, {"quantity": "the electron barrier at the top electrode, with the polarisation pointing towards it, in eV", "methods_and_checks": ["Each is a shorted, periodic stack at 0 K, relaxed in r²SCAN+rVV10 in VASP from one domain, with interfaces that the learned potential PET-MAD proposed. The other methods are single points on that structure. The electrodes are strained onto the film, by amounts and in cells that can differ between members. An alloy is one ordered arrangement. A stack with an electrode of pure Fe, Co or Ni has collinear spin, and any other has no spin, even if it's magnetic. A barrier is the distance from the Fermi level to the film's band edge, extrapolated to its outermost cations along the straight line of the electrostatic potential at its middle's atoms, whose slope is the field. In a polar (001) fluorite that line is fitted with a tail from each face, which falls to 31% a plane, so its field is the one that the middle would have without the faces' distortions. These ideal interfaces miss our marks against measured ones, which are rough, oxidised and full of defects. Our 52 barriers with HSE06's edges are a mean of 0.6 eV (28%) off, counting three that we couldn't calculate as wholly wrong, and their changes between electrodes 0.47 eV (94%), with 71% of signs right. In GaN the Fermi level always came out too near the valence band, by up to 1.2 eV. In our own tests, HSE06 in the whole stack differed from its edges alone by a mean of 0.15 eV, and by up to 0.7 (25%). An electrode twice as thick moved two stacks' barriers by up to 0.07 eV (3%), and Quantum ESPRESSO matched VASP's PBEsol barriers to a mean of 0.01 eV (under 1%). Faces of nearly the same energy can have very different barriers, and the search can miss a lower one. Between HfO₂, Hf₀.₅Zr₀.₅O₂ and ZrO₂ on one electrode, beyond the usual shift between those films, 30% of the barriers differed by over 0.25 eV (14% of their mean), and the worst by 2.5 eV, which can reverse the change on switching. So such a difference may come from the face that was found, and not from the film or electrode."]}, {"quantity": "the electron barrier at the top electrode, with the polarisation pointing away from it, with HSE06's band edges, in eV", "methods_and_checks": ["Each is a shorted, periodic stack at 0 K, relaxed in r²SCAN+rVV10 in VASP from one domain, with interfaces that the learned potential PET-MAD proposed. The other methods are single points on that structure. The electrodes are strained onto the film, by amounts and in cells that can differ between members. An alloy is one ordered arrangement. A stack with an electrode of pure Fe, Co or Ni has collinear spin, and any other has no spin, even if it's magnetic. A barrier is the distance from the Fermi level to the film's band edge, extrapolated to its outermost cations along the straight line of the electrostatic potential at its middle's atoms, whose slope is the field. In a polar (001) fluorite that line is fitted with a tail from each face, which falls to 31% a plane, so its field is the one that the middle would have without the faces' distortions. The values with HSE06's edges are r²SCAN+rVV10's, moved by HSE06's shift of the edge in the film's bulk, so for one bulk their changes are r²SCAN+rVV10's own. These ideal interfaces miss our marks against measured ones, which are rough, oxidised and full of defects. Our 52 barriers with HSE06's edges are a mean of 0.6 eV (28%) off, counting three that we couldn't calculate as wholly wrong, and their changes between electrodes 0.47 eV (94%), with 71% of signs right. In GaN the Fermi level always came out too near the valence band, by up to 1.2 eV. In our own tests, HSE06 in the whole stack differed from its edges alone by a mean of 0.15 eV, and by up to 0.7 (25%). An electrode twice as thick moved two stacks' barriers by up to 0.07 eV (3%), and Quantum ESPRESSO matched VASP's PBEsol barriers to a mean of 0.01 eV (under 1%). Faces of nearly the same energy can have very different barriers, and the search can miss a lower one. Between HfO₂, Hf₀.₅Zr₀.₅O₂ and ZrO₂ on one electrode, beyond the usual shift between those films, 30% of the barriers differed by over 0.25 eV (14% of their mean), and the worst by 2.5 eV, which can reverse the change on switching. So such a difference may come from the face that was found, and not from the film or electrode."]}, {"quantity": "the electron barrier at the top electrode, with the polarisation pointing away from it, in eV", "methods_and_checks": ["Each is a shorted, periodic stack at 0 K, relaxed in r²SCAN+rVV10 in VASP from one domain, with interfaces that the learned potential PET-MAD proposed. The other methods are single points on that structure. The electrodes are strained onto the film, by amounts and in cells that can differ between members. An alloy is one ordered arrangement. A stack with an electrode of pure Fe, Co or Ni has collinear spin, and any other has no spin, even if it's magnetic. A barrier is the distance from the Fermi level to the film's band edge, extrapolated to its outermost cations along the straight line of the electrostatic potential at its middle's atoms, whose slope is the field. In a polar (001) fluorite that line is fitted with a tail from each face, which falls to 31% a plane, so its field is the one that the middle would have without the faces' distortions. These ideal interfaces miss our marks against measured ones, which are rough, oxidised and full of defects. Our 52 barriers with HSE06's edges are a mean of 0.6 eV (28%) off, counting three that we couldn't calculate as wholly wrong, and their changes between electrodes 0.47 eV (94%), with 71% of signs right. In GaN the Fermi level always came out too near the valence band, by up to 1.2 eV. In our own tests, HSE06 in the whole stack differed from its edges alone by a mean of 0.15 eV, and by up to 0.7 (25%). An electrode twice as thick moved two stacks' barriers by up to 0.07 eV (3%), and Quantum ESPRESSO matched VASP's PBEsol barriers to a mean of 0.01 eV (under 1%). Faces of nearly the same energy can have very different barriers, and the search can miss a lower one. Between HfO₂, Hf₀.₅Zr₀.₅O₂ and ZrO₂ on one electrode, beyond the usual shift between those films, 30% of the barriers differed by over 0.25 eV (14% of their mean), and the worst by 2.5 eV, which can reverse the change on switching. So such a difference may come from the face that was found, and not from the film or electrode."]}, {"quantity": "the upward polarisation in the film's middle, as a share of the bulk's at the same strain, after relaxing from the upward state", "methods_and_checks": ["Each is a shorted, periodic stack at 0 K, relaxed in r²SCAN+rVV10 in VASP from one domain, with interfaces that the learned potential PET-MAD proposed. The other methods are single points on that structure. The electrodes are strained onto the film, by amounts and in cells that can differ between members. An alloy is one ordered arrangement. A stack with an electrode of pure Fe, Co or Ni has collinear spin, and any other has no spin, even if it's magnetic. The barriers' changes on switching also miss our mark. Eight are a mean of 0.7 eV (130%) from measured ones, which is worse than guessing no change. SrRuO₃'s screening length on BaTiO₃ is 2.1 and 3.4 times two measured ones. An electrode twice as thick moved two stacks' changes by 0.05 eV (14 and 10%). Faces of nearly the same energy can have very different barriers, and the search can miss a lower one. Between HfO₂, Hf₀.₅Zr₀.₅O₂ and ZrO₂ on one electrode, beyond the usual shift between those films, 30% of the barriers differed by over 0.25 eV (14% of their mean), and the worst by 2.5 eV, which can reverse the change on switching. So such a difference may come from the face that was found, and not from the film or electrode."], "members": [{"member": "AlN", "note": "Its cell has 8 Å², with an electrode strained by up to 2%.", "r²SCAN+rVV10": 0.98}, {"member": "Al₀.₆₇Sc₀.₃₃N", "note": "Its cell has 28 Å², with an electrode strained by up to 4%. ", "r²SCAN+rVV10": 0.91}, {"member": "Al₀.₇₅Sc₀.₂₅N", "note": "Its cell has 36 Å², with an electrode strained by up to 3%.", "r²SCAN+rVV10": 0.96}, {"member": "Al₀.₇₅Y₀.₂₅N", "note": "Its cell has 37 Å², with an electrode strained by up to 6%. It has doubts on spin."}, {"member": "GaN", "note": "Its cell has 9 Å², with an electrode strained by up to 1%. The film is reconstructed at the face that the polarisation points towards, which can move a barrier by several tenths of an eV. It has doubts on carriers that may spill into the film in r²SCAN+rVV10. ", "r²SCAN+rVV10": 0.99}, {"member": "Ga₀.₆₇Sc₀.₃₃N", "note": "Its cell has 28 Å², with an electrode strained by up to 5%. It has doubts on a band edge that may pin a lower method.", "r²SCAN+rVV10": 0.98}, {"member": "ZnO", "note": "Its cell has 9 Å², with an electrode strained by up to 2%. The film is reconstructed at the face that the polarisation points towards, which can move a barrier by several tenths of an eV. It has doubts on the k-mesh. ", "r²SCAN+rVV10": 1.03}, {"member": "Zn₀.₆₇Mg₀.₃₃O", "note": "Its cell has 27 Å², with an electrode strained by up to 3%. It has doubts on carriers that may spill into the film in r²SCAN+rVV10. ", "r²SCAN+rVV10": 0.99}]}, {"quantity": "the top electrode's electron barrier with the polarisation pointing away from it, less that with it pointing towards it, in eV", "methods_and_checks": ["Each is a shorted, periodic stack at 0 K, relaxed in r²SCAN+rVV10 in VASP from one domain, with interfaces that the learned potential PET-MAD proposed. The other methods are single points on that structure. The electrodes are strained onto the film, by amounts and in cells that can differ between members. An alloy is one ordered arrangement. A stack with an electrode of pure Fe, Co or Ni has collinear spin, and any other has no spin, even if it's magnetic. A barrier is the distance from the Fermi level to the film's band edge, extrapolated to its outermost cations along the straight line of the electrostatic potential at its middle's atoms, whose slope is the field. In a polar (001) fluorite that line is fitted with a tail from each face, which falls to 31% a plane, so its field is the one that the middle would have without the faces' distortions. A cubic electrode on a perovskite starts from one registry in both polarities, and otherwise each polarity has its own lowest interfaces. A change in their bonding can outweigh the imperfect screening, and reverse the sign. The barriers' changes on switching also miss our mark. Eight are a mean of 0.7 eV (130%) from measured ones, which is worse than guessing no change. SrRuO₃'s screening length on BaTiO₃ is 2.1 and 3.4 times two measured ones. An electrode twice as thick moved two stacks' changes by 0.05 eV (14 and 10%). Faces of nearly the same energy can have very different barriers, and the search can miss a lower one. Between HfO₂, Hf₀.₅Zr₀.₅O₂ and ZrO₂ on one electrode, beyond the usual shift between those films, 30% of the barriers differed by over 0.25 eV (14% of their mean), and the worst by 2.5 eV, which can reverse the change on switching. So such a difference may come from the face that was found, and not from the film or electrode."]}, {"quantity": "the top electrode's effective screening length, in Å", "methods_and_checks": ["Each is a shorted, periodic stack at 0 K, relaxed in r²SCAN+rVV10 in VASP from one domain, with interfaces that the learned potential PET-MAD proposed. The other methods are single points on that structure. The electrodes are strained onto the film, by amounts and in cells that can differ between members. An alloy is one ordered arrangement. A stack with an electrode of pure Fe, Co or Ni has collinear spin, and any other has no spin, even if it's magnetic. A barrier is the distance from the Fermi level to the film's band edge, extrapolated to its outermost cations along the straight line of the electrostatic potential at its middle's atoms, whose slope is the field. In a polar (001) fluorite that line is fitted with a tail from each face, which falls to 31% a plane, so its field is the one that the middle would have without the faces' distortions. The effective screening length is ε₀ times the barrier's change on switching, over the displacement field's. A cubic electrode on a perovskite starts from one registry in both polarities, and otherwise each polarity has its own lowest interfaces. A change in their bonding can outweigh the imperfect screening, and reverse the sign. The barriers' changes on switching also miss our mark. Eight are a mean of 0.7 eV (130%) from measured ones, which is worse than guessing no change. SrRuO₃'s screening length on BaTiO₃ is 2.1 and 3.4 times two measured ones. An electrode twice as thick moved two stacks' changes by 0.05 eV (14 and 10%). Faces of nearly the same energy can have very different barriers, and the search can miss a lower one. Between HfO₂, Hf₀.₅Zr₀.₅O₂ and ZrO₂ on one electrode, beyond the usual shift between those films, 30% of the barriers differed by over 0.25 eV (14% of their mean), and the worst by 2.5 eV, which can reverse the change on switching. So such a difference may come from the face that was found, and not from the film or electrode."]}, {"quantity": "the field along the polarisation, in MV/cm", "methods_and_checks": ["Each is a shorted, periodic stack at 0 K, relaxed in r²SCAN+rVV10 in VASP from one domain, with interfaces that the learned potential PET-MAD proposed. The other methods are single points on that structure. The electrodes are strained onto the film, by amounts and in cells that can differ between members. An alloy is one ordered arrangement. A stack with an electrode of pure Fe, Co or Ni has collinear spin, and any other has no spin, even if it's magnetic. A barrier is the distance from the Fermi level to the film's band edge, extrapolated to its outermost cations along the straight line of the electrostatic potential at its middle's atoms, whose slope is the field. In a polar (001) fluorite that line is fitted with a tail from each face, which falls to 31% a plane, so its field is the one that the middle would have without the faces' distortions. A cubic electrode on a perovskite starts from one registry in both polarities, and otherwise each polarity has its own lowest interfaces. A change in their bonding can outweigh the imperfect screening, and reverse the sign. The barriers' changes on switching also miss our mark. Eight are a mean of 0.7 eV (130%) from measured ones, which is worse than guessing no change. SrRuO₃'s screening length on BaTiO₃ is 2.1 and 3.4 times two measured ones. An electrode twice as thick moved two stacks' changes by 0.05 eV (14 and 10%). Faces of nearly the same energy can have very different barriers, and the search can miss a lower one. Between HfO₂, Hf₀.₅Zr₀.₅O₂ and ZrO₂ on one electrode, beyond the usual shift between those films, 30% of the barriers differed by over 0.25 eV (14% of their mean), and the worst by 2.5 eV, which can reverse the change on switching. So such a difference may come from the face that was found, and not from the film or electrode."]}]}